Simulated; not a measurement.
{"formula": "BaCo2(P2O7)2", "space_group": "P-1", "property": "effective masses", "method": {"name": "r²SCAN+U without spin–orbit coupling or phonons, as the bare bands' conductivity masses, averaged over each edge's carriers at 300 K", "program": "The DFT code and BoltzTraP2 26.3.1"}, "notes": ["A carrier's mass is the harmonic mean over directions.", "The distance to the next band is the least at one k-point, among the states within 0.1 eV of the edge.", "The moments are held in their order, which a real crystal may have lost at 300 K. Another order, even of nearly the same energy, can halve or double a heavy mass.", "Values are capped at 50 mₑ. A heavier mass is only rough, and the interpolation's noise can make it far too light.", "These masses can depend strongly on the U, and with the same U two codes differed by a quarter in one of our tests. Real carriers in such a crystal may hop as small polarons, which are left out.", "The remaining notes are on the crystal's structure and ground state.", "In our tests on oxides, the gap in r²SCAN with a U missed measured ones by 0.5 eV on average, and was about as often too wide as too narrow.", "r²SCAN+U can choose the wrong magnetic order, or give one to a crystal that really has none."], "caution": "Some of these results are doubtful; see the notes after them.", "values": {"electron_mass_mₑ": "over 50", "electron_masses_by_direction_mₑ": {"at 28° from [1−10]": 44, "at 20° from [101]": "over 50", "at 2° from [11−1]": "over 50"}, "electron_density_of_states_mass_mₑ": 18, "effective_density_of_conduction_states_at_300_K_per_cm3": 1.8e+21, "distance_to_the_next_conduction_band_of_its_spin_eV": 0.02, "hole_mass_mₑ": 8.3, "hole_masses_by_direction_mₑ": {"at 24° from the normal to the ac plane": 5.3, "at 17° from [1−11]": 8.7, "at 17° from a": 17}, "hole_density_of_states_mass_mₑ": 9.1, "effective_density_of_valence_states_at_300_K_per_cm3": 6.9e+20, "distance_to_the_next_valence_band_of_its_spin_eV": 0.0}, "structure": {"cell": {"a": 6.124, "b": 6.25, "c": 7.849, "alpha": 96.1, "beta": 102.14, "gamma": 105.28}, "sites": [["Ba", "1a", 0, 0, 0], ["Co", "2i", 0.379, 0.6907, 0.2278], ["P", "2i", 0.1824, 0.4655, 0.8083], ["P", "2i", 0.4841, 0.2468, 0.3349], ["O", "2i", 0.0659, 0.6843, 0.2652], ["O", "2i", 0.2141, 0.6436, 0.9671], ["O", "2i", 0.2565, 0.5991, 0.6564], ["O", "2i", 0.3113, 0.3624, 0.2421], ["O", "2i", 0.3369, 0.3107, 0.8478], ["O", "2i", 0.4361, 0.0222, 0.2176], ["O", "2i", 0.475, 0.232, 0.5234]], "relaxed_in": "r²SCAN+U (U = 2.3 eV on Co)", "starting_structure": "a guess, made by putting other elements into another crystal's structure, and relaxing or resizing it with learned potentials"}, "ground_state": {"method": "r²SCAN+U", "program": "dft", "energy_above_hull_meV_per_atom": 13, "magnetic_order": "antiferromagnetic", "kind_of_order_is_decided_in_this_method": false}, "notes_on_the_results": {"notes": ["Electrons: 44.4 mₑ at 28° from [1−10], 51 at 20° from [101] and 680 at 2° from [11−1], with a harmonic mean of 69. Their density-of-states mass, with all bands and valleys, is 17.5 mₑ. At the edge's own wavevector, the next band of its spin lies 0.07 eV higher. Among the states within 0.1 eV of the edge, that vertical distance falls to about 0.02 eV.", "The gap of these bands, 1.61 eV, is well under HSE06's, 2.96, but HSE06 can overstate the gaps of such compounds, so either may be the nearer.", "The magnetic cell is twice as large as the crystal's primitive cell. That folds the bands, so the next band can be the same one, brought from another wavevector."], "on_the_method": {"known_error": "We have no test on magnets or on bands as narrow as its electrons' and holes', whose masses depend strongly on the functional and the U, and whose real carriers often hop as small polarons."}}, "run_times": {"this_property": ["r²SCAN+U single point with band energies, 8 runs (42 atoms, 75 k-points, spin-polarised): from 68 s (bands at 1 k-point) to 3.0 min (bands at 298 k-points) on 16 vCPUs (AMD EPYC), summing to 17 min.", "BoltzTraP2, band interpolation and Boltzmann transport (42 atoms, 24 bands, 348 irreducible k-points): 8 s on 4 vCPUs (Intel Xeon).", "Together these used 4.7 vCPU-hours."]}}